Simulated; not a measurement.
{"formula": "FrY2F7", "space_group": "Cmmm", "property": "refractive index and optical absorption", "method": {"name": "r²SCAN by independent particles, moved to HSE06's gap, without excitons, local fields, phonons or spin–orbit coupling", "program": "dft", "known_error": "In our tests on 54 crystals with direct gaps over 1.2 eV, it missed the refractive index measured below the gap by 3% on average, while Abbe numbers were about a quarter too high, and absorption near the edge was often only half the measured."}, "notes": ["The onsets rest on HSE06's gap, which is too narrow in such halides, and leave out excitons, which lower a real edge and so take back part of that error. In our tests on five, that gap lay from 1.5 eV under the measured edge of absorption to 0.3 above it.", "The remaining notes are on the crystal's structure and ground state.", "Nearly all the compounds of Fr from which the hull is built are copies of like elements' compounds, so a missing competing phase is likelier than usual.", "The gap of a halide in r²SCAN is typically 25 to 35% too narrow, by our tests.", "With spin–orbit coupling a gap in r²SCAN is usually too narrow, so it needn't be nearer the real one than the gap without."], "caution": "Some of these results are doubtful; see the notes after them.", "values": {"refractive_index_at_long_wavelengths": 1.5, "electronic_permittivity": 2.25, "refractive_index_at_589_nm": 1.51, "refractive_index_at_589_nm_by_polarisation": {"along a": 1.51, "along b": 1.51, "along c": 1.5}, "birefringence_at_long_wavelengths": 0.011, "birefringence_at_589_nm": 0.012, "abbe_number": 91, "onset_of_direct_absorption_at_1_per_μm_eV": 8.79, "onset_above_band_gap_eV": 0.3, "onset_of_direct_absorption_at_10_per_μm_eV": 10.14, "direct_absorption_at_589_nm_per_μm": 0, "efficiency_of_an_ideal_solar_cell_0.5_μm_thick_by_direct_absorption_percent": 0.0}, "structure": {"cell": {"a": 6.999, "b": 11.664, "c": 4.405}, "sites": [["Fr", "2a", 0, 0, 0], ["Y", "4j", 0, 0.3093, 0.5], ["F", "2c", 0.5, 0, 0.5], ["F", "4i", 0, 0.3018, 0], ["F", "8q", 0.1887, 0.1505, 0.5]], "relaxed_in": "r²SCAN", "starting_structure": "a guess, made by putting other elements into another crystal's structure, with its cell estimated from like compounds, by learned potentials and a fit to DFT's volumes"}, "ground_state": {"method": "r²SCAN", "program": "dft", "energy_above_hull_meV_per_atom": 0, "magnetic_order": "none"}, "notes_on_the_results": {"notes": ["Every transition is moved up by 1.27 eV, which makes the least direct gap 8.70 eV, as in HSE06. The band gap in HSE06 is 8.49 eV, and without phonons nothing is absorbed between the two.", "The transition across r²SCAN's least direct gap, at Γ, is allowed: its Kane energy 2|p|²/m is 1.80 eV, as a mean over polarisations (1.8 along a, 3.6 along b and 0.00 along c). That is summed over the 2 transitions within about 0.03 eV of the lowest.", "Some polarisation reaches 1 per μm at 8.73 eV, and at 9.23 eV all of them do, a spread of 0.50 eV. By axis, it is first reached at 8.79 eV along a, 8.73 eV along b and 9.23 eV along c.", "Up to 16 eV, the mean ε₂, smoothed by 0.1 eV, has a peak of 3.7 at 13.0 eV.", "Spin–orbit coupling, which is left out, narrows the least direct gap by 0.34 eV, and may move the onsets by as much."]}, "run_times": {"this_property": ["HSE06 single point with band energies (10 atoms, 45 k-points, bands at 5 k-points): 12 s on 16 vCPUs (Intel Xeon).", "r²SCAN single point with independent-particle optics, 2 runs (10 atoms, 96 k-points): 21 s (1 k-point for the optics, 37 empty bands) and 6.2 min (52 empty bands, k·p interpolation between the k-points) on 4 vCPUs (Intel Xeon).", "Together these used 29 vCPU-minutes."]}}